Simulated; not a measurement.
{"formula": "Li4Ti3V3Sb2O16", "space_group": "P1", "property": "Bader charges", "method": {"name": "r²SCAN+U (U = 1.4 eV on Ti and 1 eV on V), with Bader's analysis of the density", "program": "our DFT code", "known_error": "In our tests on over 100 crystals, our DFT code's and VASP's mean charges of an element differed by 0.01 e in the median, and by about 0.3 e at most, in perchlorates, where our DFT code's match a calculation with all the electrons."}, "notes": ["Sites are numbered by element in the order of the structure's list, and are given only where an element's atoms differ by 0.05 e or more.", "A Bader charge is not an oxidation state: in a salt it's usually smaller, and in an alloy it also counts how the atoms share the space.", "Our own script averages the atoms' charges, and gives any maximum of the density on a bond between two like atoms of a non-metal or metalloid to those atoms.", "The values leave out spin–orbit coupling.", "The remaining notes are on the crystal's structure and ground state.", "In our tests on oxides, the gap in r²SCAN with a U missed measured ones by 0.5 eV on average, and was about as often too wide as too narrow.", "r²SCAN+U can choose the wrong magnetic order, or give one to a crystal that really has none."], "structure": {"cell": {"a": 5.896, "b": 5.918, "c": 10.588, "alpha": 90.4, "beta": 90.09, "gamma": 119.77}, "sites": [["Li", "1a", 0, 0, 0], ["Li", "1a", 0.0042, 0.0059, 0.4972], ["Li", "1a", 0.3368, 0.6662, 0.3882], ["Li", "1a", 0.6743, 0.3388, 0.8904], ["Ti", "1a", 0.1744, 0.8278, 0.7279], ["Ti", "1a", 0.6599, 0.8269, 0.7284], ["Ti", "1a", 0.8334, 0.6626, 0.2309], ["V", "1a", 0.1767, 0.3466, 0.7203], ["V", "1a", 0.3493, 0.1793, 0.2183], ["V", "1a", 0.8168, 0.1711, 0.2247], ["Sb", "1a", 0.3333, 0.6632, 0.0251], ["Sb", "1a", 0.6699, 0.3336, 0.5241], ["O", "1a", 0.0006, 0.9946, 0.817], ["O", "1a", 0.019, 0.5182, 0.8157], ["O", "1a", 0.153, 0.3102, 0.1169], ["O", "1a", 0.1663, 0.8498, 0.1135], ["O", "1a", 0.317, 0.1598, 0.6131], ["O", "1a", 0.3479, 0.6892, 0.6184], ["O", "1a", 0.4953, 0.9839, 0.8203], ["O", "1a", 0.5061, 0.5175, 0.816], ["O", "1a", 0.5182, 0.5016, 0.317], ["O", "1a", 0.5278, 0.0183, 0.3153], ["O", "1a", 0.6886, 0.3523, 0.1157], ["O", "1a", 0.6913, 0.8494, 0.1111], ["O", "1a", 0.8486, 0.1602, 0.6133], ["O", "1a", 0.8495, 0.6932, 0.6104], ["O", "1a", 0.9861, 0.4958, 0.319], ["O", "1a", 0.999, 0.0019, 0.3154]], "relaxed_in": "r²SCAN+U (U = 1.4 eV on Ti and 1 eV on V)", "starting_structure": "a calculated one from the Materials Project"}, "values": {"mean_charges_e": {"Li": 0.9, "Ti": 2.34, "V": 2.01, "Sb": 2.01, "O": -1.29}, "charges_of_unlike_sites_e": {"V1": 1.93, "V2": 1.96, "V3": 2.14, "O1": -1.34, "O2": -1.25, "O3": -1.33, "O4": -1.35, "O5": -1.35, "O6": -1.28, "O7": -1.25, "O8": -1.25, "O9": -1.25, "O10": -1.18, "O11": -1.27, "O12": -1.34, "O13": -1.35, "O14": -1.35, "O15": -1.23, "O16": -1.32}, "mean_basin_volumes_Å3": {"Li": 3.4, "Ti": 6.9, "V": 7.6, "Sb": 17.2, "O": 14.3}}, "ground_state": {"method": "r²SCAN+U", "program": "our DFT code", "energy_above_hull_meV_per_atom": 65, "magnetic_order": "antiferromagnetic"}, "run_times": {"this_property": ["Our DFT code, r²SCAN+U single point with Bader charges (56 atoms, 96 k-points, spin-polarised): 5.4 min on 16 vCPUs (AMD EPYC)."]}}